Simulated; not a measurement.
{"subject": "A step of wet etching: the Si–N bond of Si(OPO(OH)₂)(OH)₂–NHSiH₃, attacked in water by F⁻, with 3 further water molecules", "context": "The cluster is a free molecule that stands for one site of nitride in phosphoric acid, with no lattice to hold it. The etchant is met in ammonium fluoride and buffered HF. Clusters and etchants are crossed systematically, so this needn't be a workable etch, and one step's rate isn't a film's etch rate.", "cluster_smiles": "O=P(O)(O)O[Si:1](O)(O)[NH:2][SiH3]", "etchant_smiles": "[F-:3]", "numbered_atoms": "1 is the centre, 2 leaves it, and 3 or an atom like it attacks. Protons on N, O, S and halogens are free to move, so the names are of the starting forms.", "total_charge": -1, "method": {"search": "A learned potential (OrbMol-v2), with a correction for the solvent that we fitted to DFT, searched at random for the complexes, intermediates and saddles, with protons passing directly or by way of the other molecules. It kept only paths on which the named etchant breaks the named bond, though a water may bind the centre too, and which leave the cluster's other bonds whole. So an attack by another of the molecules, on another bond or on a capping group may be faster. Most of that search ran on a quicker network that we taught to copy the potential, which then refined the lowest. All structures are closed shells, so no path by way of radicals, or of the solid's own electrons and holes, was searched.", "structures_and_vibrations": "B3LYP-D4 in PySCF, in a C-PCM continuum of water with SMD's radii (but at least 2 Å for metals), then converged the lowest candidates, followed each saddle downhill to both its ends by relaxations in short steps, and gave the vibrations, by differences of its forces. Its basis is def2-SVP on H to F, and def2-TZVP on heavier atoms without the main groups' f functions, with diffuse functions on N, chalcogens and halogens. Every structure, vibration and energy here is from DFT or beyond. ", "energies": "Final energies are single points by PySCF, in the def2-TZVPD basis with density fitting, in SMD's continuum of water at 25 °C, with SMD18's radii for Br and I and at least 2 Å for each metal. Elements past Kr have def2's scalar-relativistic core potentials, and there is no other relativity, no spin–orbit coupling and no counterpoise correction. The second continuum is C-PCM, with 1.2 times the van der Waals radii (1.32 Å for H, and at least 2.4 Å for metals) and no surface tensions. The values in a vacuum are on the same structures. There most ions with two or more negative charges don't bind their last electrons, which only the basis holds in. CCSD(T) is a composite estimate of its basis limit in a vacuum, with ωB97M-V's solvation energy added: Hartree–Fock in quadruple zeta, MP2's correlation extrapolated from triple and quadruple zeta (both by PySCF), and Psi4's DLPNO-CCSD(T) less its local MP2 in triple zeta, with its normal cut-offs, but for a tight one on pairs and looser ones on triples. The bases are jun-cc-pV(n+d)Z for H, B to F and Al to Cl, cc-pwCVnZ for the d block, and aug-cc-pwCVnZ less its highest diffuse shell for the heavier p block, with core potentials from Cu on. The d block's outer cores and the heavier p block's d shells are correlated, and other cores are frozen. On 14 small reactions of ours, the local approximation was 0.014 eV (0.6% of their mean size) from canonical CCSD(T) on average, and at most 0.04 eV (3%), and bound every complex a little too weakly.", "charges_and_bond_orders": "Charges, Wiberg's bond orders (both in intrinsic atomic orbitals) and frontier levels are ωB97M-V's in SMD. Atoms are numbered by their lines in that point's own structure, and angles are in degrees.", "free_energies": "A free energy adds to each method's energy the zero-point and thermal terms of a rigid rotor and harmonic oscillator, with Grimme's free-rotor entropy for soft modes, at 1 mol/L. Each state is the lowest arrangement that was found for it, with no symmetry number or entropy of conformers, so values are for one bond. Changes of conformer and of hydrogen bonds, the moves of protons away from an intermediate's centre or within the reactants' and products' complexes, and a metal's uptake of water are all taken to be fast.", "barriers_and_rates": "The barrier is the largest rise in free energy along the path, from the separate reactants, their complex, or any intermediate that is reached before that rise's top. B3LYP-D4, with estimated thermal terms, judges which minima off the path are so reached. But where such a minimum seemed deep enough to raise the barrier, and its way in lay within about 30 kJ/mol of that top, ωB97M-V at 25 °C settles it for all methods. Every method's barrier is along the path that is lowest by ωB97M-V, which needn't be its own lowest. Rates are Eyring's, with no tunnelling or recrossing. The continuum is that of pure water at 25 °C at every temperature, which is a rough stand-in for a hot or concentrated bath, and its own entropy is counted in the energy. Bringing molecules together costs a gas's entropy here, so a barrier from the separate reactants probably grows too fast with temperature, by roughly 15 kJ/mol in 100 K, and these rates give no reliable activation energy."}, "known_errors": "These calculations missed their check against measurements, in every method. On 31 measured rates of molecules in water, ωB97M-V's barriers are 13 kJ/mol (17%) off on average, which is over a hundredfold in rate. It orders 49 of 53 clearly different pairs of molecules' rates rightly, but its differences are about as far off as the measured ones are large. Against 19 etch rates of Si, Ge and their compounds, each taken as one site's barrier, it's 27 kJ/mol (30%) off, and orders only 16 of 21 clear pairs rightly, so it doesn't predict selectivities. Its 22 activation energies are 30 kJ/mol (51%) too low on average. No molecule tested an oxidation, fluoride's attack on Si, or any bond of Si or Ge but Si–O, and nothing tested HfO₂, ZrO₂, a low-k film or any III–V compound but AlN. For Si–N bonds, ωB97M-V's barriers are 38 kJ/mol (40%) too low on average against six etch rates of silicon nitride, and they wrongly make it faster than silica in dilute HF. In our own tests, three new searches in place of the one, with an earlier and less thorough way of following them up, moved 102 barriers by 4 kJ/mol (6%) on average, 13 of them by over 10, and by at most 26. Converging and vibrating the structures again in a triple-zeta basis on every atom moved 21 smaller cases' barriers by 1.2 kJ/mol (1.4%) on average, and by at most 4. The forces leave out the grid's response. Adding it, on a finer grid, moved 34 structures' free energies by 0.3 kJ/mol on average (0.4% of a typical barrier), and by at most 3.", "separate_reactants": {"about": "The zero of every level is the cluster alone at 1 mol/L, and the etchant together with its waters at 1 mol/L, each in the continuum.", "cluster": {"centre": "Si6", "centre's_charge": 1.92, "centre's_neighbours": [{"atoms": "Si6–N9", "group": "NH(Si), which leaves", "length_ang": 1.685, "bond_order": 0.82, "charge": -1.21, "hydrogen_bonds_accepted": 0}, {"atoms": "Si6–O5", "group": "O(P)", "length_ang": 1.676, "bond_order": 0.62, "charge": -0.97, "hydrogen_bonds_accepted": 0, "angle_from_the_leaving_atom": 114}, {"atoms": "Si6–O7", "group": "OH", "length_ang": 1.639, "bond_order": 0.74, "charge": -0.89, "hydrogen_bonds_accepted": 1, "angle_from_the_leaving_atom": 113}, {"atoms": "Si6–O8", "group": "OH", "length_ang": 1.624, "bond_order": 0.79, "charge": -0.9, "hydrogen_bonds_accepted": 0, "angle_from_the_leaving_atom": 107}], "highest_filled_eV": -10.214, "lowest_empty_eV": 0.597}, "etchant_with_its_waters": {"molecules": "F⁻ + 3 H₂O", "highest_filled_eV": -11.043, "imaginary_modes_counted_as_real_per_cm": ["44i"]}}, "mechanism": "associative: the centre takes a new group, and the bond breaks afterwards", "lowest_path_found": [{"point": "the reactants' complex", "molecules": "Si₂H₇PNO₆⁻ + HF + 3 H₂O", "free_energy_at_25_C_kJ_per_mol": {"ωB97M-V": -31.9, "PBE0-D3(BJ)": -41.0, "r²SCAN-D4": -44.4, "LC-ωPBE-D3(BJ)": -29.6, "ωB97M-V in C-PCM": -39.8}, "energy_without_thermal_terms_by_ωB97M-V_kJ_per_mol": -103.0, "centre": "Si6", "centre's_charge": 1.89, "centre's_neighbours": [{"atoms": "Si6–N9", "group": "NH(Si), which leaves", "length_ang": 1.705, "bond_order": 0.78, "charge": -1.21, "hydrogen_bonds_accepted": 0}, {"atoms": "Si6–O5", "group": "O(P)", "length_ang": 1.655, "bond_order": 0.65, "charge": -0.99, "hydrogen_bonds_accepted": 0, "angle_from_the_leaving_atom": 101}, {"atoms": "Si6–O7", "group": "OH", "length_ang": 1.63, "bond_order": 0.78, "charge": -0.93, "hydrogen_bonds_accepted": 0, "angle_from_the_leaving_atom": 115}, {"atoms": "Si6–O8", "group": "OH", "length_ang": 1.63, "bond_order": 0.78, "charge": -0.93, "hydrogen_bonds_accepted": 0, "angle_from_the_leaving_atom": 115}]}, {"point": "saddle 1", "what": "Between the two ends of its descents, Si6–F11 forms and H16 moves from F11 to O4.", "unstable_mode_per_cm": "154i", "that_mode_mostly_changes": ["Si6–F11"], "free_energy_at_25_C_kJ_per_mol": {"ωB97M-V": -4.9, "PBE0-D3(BJ)": -4.7, "r²SCAN-D4": -14.1, "LC-ωPBE-D3(BJ)": 2.3, "ωB97M-V in C-PCM": -14.6}, "energy_without_thermal_terms_by_ωB97M-V_kJ_per_mol": -85.7, "centre": "Si6", "centre's_charge": 1.87, "centre's_neighbours": [{"atoms": "Si6–N9", "group": "NH(Si), which leaves", "length_ang": 1.705, "bond_order": 0.79, "charge": -1.19, "hydrogen_bonds_accepted": 0}, {"atoms": "Si6–O5", "group": "O(P)", "length_ang": 1.678, "bond_order": 0.62, "charge": -0.97, "hydrogen_bonds_accepted": 0, "angle_from_the_leaving_atom": 117}, {"atoms": "Si6–O7", "group": "OH", "length_ang": 1.65, "bond_order": 0.75, "charge": -0.91, "hydrogen_bonds_accepted": 0, "angle_from_the_leaving_atom": 122}, {"atoms": "Si6–O8", "group": "OH", "length_ang": 1.682, "bond_order": 0.66, "charge": -0.9, "hydrogen_bonds_accepted": 1, "angle_from_the_leaving_atom": 103}, {"atoms": "Si6–F11", "group": "F", "length_ang": 2.219, "bond_order": 0.2, "charge": -0.65, "hydrogen_bonds_accepted": 1, "angle_from_the_leaving_atom": 80}], "other_changing_bonds": [{"atoms": "O4–H16", "length_ang": 1.035, "bond_order": 0.63}, {"atoms": "F11–H16", "length_ang": 1.433, "bond_order": 0.19}]}, {"point": "intermediate 1", "what": "an adduct", "molecules": "Si₂H₈PNO₆F⁻ + 3 H₂O", "free_energy_at_25_C_kJ_per_mol": {"ωB97M-V": -38.7, "PBE0-D3(BJ)": -39.6, "r²SCAN-D4": -46.2, "LC-ωPBE-D3(BJ)": -33.9, "ωB97M-V in C-PCM": -47.1}, "energy_without_thermal_terms_by_ωB97M-V_kJ_per_mol": -121.6, "centre": "Si6", "centre's_charge": 1.87, "centre's_neighbours": [{"atoms": "Si6–N9", "group": "NH(Si), which leaves", "length_ang": 1.747, "bond_order": 0.71, "charge": -1.18, "hydrogen_bonds_accepted": 1}, {"atoms": "Si6–O5", "group": "O(P)", "length_ang": 1.845, "bond_order": 0.43, "charge": -0.99, "hydrogen_bonds_accepted": 0, "angle_from_the_leaving_atom": 87}, {"atoms": "Si6–O7", "group": "OH", "length_ang": 1.696, "bond_order": 0.65, "charge": -0.87, "hydrogen_bonds_accepted": 1, "angle_from_the_leaving_atom": 120}, {"atoms": "Si6–O8", "group": "OH", "length_ang": 1.659, "bond_order": 0.74, "charge": -0.94, "hydrogen_bonds_accepted": 0, "angle_from_the_leaving_atom": 122}, {"atoms": "Si6–F11", "group": "F", "length_ang": 1.712, "bond_order": 0.49, "charge": -0.66, "hydrogen_bonds_accepted": 0, "angle_from_the_leaving_atom": 92}], "imaginary_modes_counted_as_real_per_cm": ["4i"]}, {"point": "saddle 2", "what": "Between the two ends of its descents, H15 moves from O3 to O13 and H25 moves from O13 to N9.", "unstable_mode_per_cm": "955i", "that_mode_mostly_changes": ["N9–H25", "O13–H25"], "free_energy_at_25_C_kJ_per_mol": {"ωB97M-V": -0.8, "PBE0-D3(BJ)": -8.1, "r²SCAN-D4": -17.8, "LC-ωPBE-D3(BJ)": -0.9, "ωB97M-V in C-PCM": 4.2}, "energy_without_thermal_terms_by_ωB97M-V_kJ_per_mol": -81.9, "centre": "Si6", "centre's_charge": 1.88, "centre's_neighbours": [{"atoms": "Si6–N9", "group": "NH(Si), which leaves", "length_ang": 1.804, "bond_order": 0.6, "charge": -1.08, "hydrogen_bonds_accepted": 1}, {"atoms": "Si6–O5", "group": "O(P)", "length_ang": 1.756, "bond_order": 0.52, "charge": -1.0, "hydrogen_bonds_accepted": 0, "angle_from_the_leaving_atom": 89}, {"atoms": "Si6–O7", "group": "OH", "length_ang": 1.677, "bond_order": 0.7, "charge": -0.88, "hydrogen_bonds_accepted": 1, "angle_from_the_leaving_atom": 119}, {"atoms": "Si6–O8", "group": "OH", "length_ang": 1.663, "bond_order": 0.73, "charge": -0.91, "hydrogen_bonds_accepted": 0, "angle_from_the_leaving_atom": 119}, {"atoms": "Si6–F11", "group": "F", "length_ang": 1.762, "bond_order": 0.45, "charge": -0.63, "hydrogen_bonds_accepted": 1, "angle_from_the_leaving_atom": 88}], "other_changing_bonds": [{"atoms": "O3–H15", "length_ang": 1.539, "bond_order": 0.18}, {"atoms": "N9–H25", "length_ang": 1.322, "bond_order": 0.4}, {"atoms": "O13–H15", "length_ang": 1.024, "bond_order": 0.66}, {"atoms": "O13–H25", "length_ang": 1.199, "bond_order": 0.44}]}, {"point": "intermediate 2", "what": "an adduct", "molecules": "Si₂H₈PNO₆F⁻ + 3 H₂O", "free_energy_at_25_C_kJ_per_mol": {"ωB97M-V": -43.5, "PBE0-D3(BJ)": -44.3, "r²SCAN-D4": -52.7, "LC-ωPBE-D3(BJ)": -37.7, "ωB97M-V in C-PCM": -43.9}, "energy_without_thermal_terms_by_ωB97M-V_kJ_per_mol": -137.8, "centre": "Si6", "centre's_charge": 1.9, "centre's_neighbours": [{"atoms": "Si6–N9", "group": "NH₂(Si), which leaves", "length_ang": 2.01, "bond_order": 0.4, "charge": -0.95, "hydrogen_bonds_accepted": 0}, {"atoms": "Si6–O5", "group": "O(P)", "length_ang": 1.676, "bond_order": 0.64, "charge": -1.0, "hydrogen_bonds_accepted": 0, "angle_from_the_leaving_atom": 88}, {"atoms": "Si6–O7", "group": "OH", "length_ang": 1.657, "bond_order": 0.73, "charge": -0.9, "hydrogen_bonds_accepted": 1, "angle_from_the_leaving_atom": 91}, {"atoms": "Si6–O8", "group": "OH", "length_ang": 1.665, "bond_order": 0.72, "charge": -0.9, "hydrogen_bonds_accepted": 0, "angle_from_the_leaving_atom": 85}, {"atoms": "Si6–F11", "group": "F", "length_ang": 1.692, "bond_order": 0.52, "charge": -0.64, "hydrogen_bonds_accepted": 0, "angle_from_the_leaving_atom": 177}]}, {"point": "saddle 3", "what": "Between the two ends of its descents, Si6–N9 breaks.", "unstable_mode_per_cm": "46i", "that_mode_mostly_changes": ["Si6–N9"], "free_energy_at_25_C_kJ_per_mol": {"ωB97M-V": -34.7, "PBE0-D3(BJ)": -32.6, "r²SCAN-D4": -44.1, "LC-ωPBE-D3(BJ)": -22.0, "ωB97M-V in C-PCM": -37.8}, "energy_without_thermal_terms_by_ωB97M-V_kJ_per_mol": -119.2, "centre": "Si6", "centre's_charge": 1.97, "centre's_neighbours": [{"atoms": "Si6–N9", "group": "NH₂(Si), which leaves", "length_ang": 2.701, "bond_order": 0.12, "charge": -1.01, "hydrogen_bonds_accepted": 0}, {"atoms": "Si6–O5", "group": "O(P)", "length_ang": 1.634, "bond_order": 0.7, "charge": -0.99, "hydrogen_bonds_accepted": 0, "angle_from_the_leaving_atom": 78}, {"atoms": "Si6–O7", "group": "OH", "length_ang": 1.619, "bond_order": 0.79, "charge": -0.91, "hydrogen_bonds_accepted": 1, "angle_from_the_leaving_atom": 82}, {"atoms": "Si6–O8", "group": "OH", "length_ang": 1.634, "bond_order": 0.76, "charge": -0.9, "hydrogen_bonds_accepted": 0, "angle_from_the_leaving_atom": 78}, {"atoms": "Si6–F11", "group": "F", "length_ang": 1.634, "bond_order": 0.59, "charge": -0.61, "hydrogen_bonds_accepted": 0, "angle_from_the_leaving_atom": 179}]}, {"point": "the products' complex", "molecules": "SiH₃PO₆F⁻ + SiH₅N + 3 H₂O", "free_energy_at_25_C_kJ_per_mol": {"ωB97M-V": -68.2, "PBE0-D3(BJ)": -76.5, "r²SCAN-D4": -85.8, "LC-ωPBE-D3(BJ)": -61.4, "ωB97M-V in C-PCM": -71.3}, "energy_without_thermal_terms_by_ωB97M-V_kJ_per_mol": -147.8, "centre": "Si6", "centre's_charge": 2.0, "centre's_neighbours": [{"atoms": "Si6–N9", "group": "NH₂(Si), which leaves", "length_ang": 4.194, "bond_order": 0, "charge": -0.98, "hydrogen_bonds_accepted": 1}, {"atoms": "Si6–O5", "group": "O(P)", "length_ang": 1.632, "bond_order": 0.7, "charge": -1.0, "hydrogen_bonds_accepted": 0}, {"atoms": "Si6–O7", "group": "OH", "length_ang": 1.614, "bond_order": 0.8, "charge": -0.94, "hydrogen_bonds_accepted": 0}, {"atoms": "Si6–O8", "group": "OH", "length_ang": 1.612, "bond_order": 0.81, "charge": -0.94, "hydrogen_bonds_accepted": 0}, {"atoms": "Si6–F11", "group": "F", "length_ang": 1.611, "bond_order": 0.62, "charge": -0.59, "hydrogen_bonds_accepted": 0}]}], "barrier": {"at_25_C_kJ_per_mol": {"ωB97M-V": 37.9, "PBE0-D3(BJ)": 36.3, "r²SCAN-D4": 30.3, "LC-ωPBE-D3(BJ)": 33.0}, "range_over_the_methods_kJ_per_mol": 20.9, "that_range_as_percent_of_ωB97M-V's_barrier": 55, "by_ωB97M-V_it_runs": "from intermediate 1 to saddle 2", "its_parts_by_ωB97M-V_kJ_per_mol": {"energy_in_a_vacuum": 128.1, "the_continuum": -88.4, "zero_point_energy": -6.1, "thermal_enthalpy": -2.7, "minus_T_times_entropy": 6.9}, "the_same_rise_by_the_structures'_B3LYP-D4_kJ_per_mol": 28.5}, "rates": [{"celsius": 25, "barrier_by_ωB97M-V_kJ_per_mol": 37.9, "log10_of_the_rate_per_second_with_1_mol_per_L_of_etchant": {"ωB97M-V": 6.2, "PBE0-D3(BJ)": 6.4, "r²SCAN-D4": 7.5, "LC-ωPBE-D3(BJ)": 7.0, "ωB97M-V in C-PCM": 3.8}, "log10_of_the_dilute_rate_constant_from_the_separate_reactants_by_ωB97M-V_L_per_mol_s": "so high that the reactants' meeting would limit it"}, {"celsius": 80, "barrier_by_ωB97M-V_kJ_per_mol": 39.0, "log10_of_the_rate_per_second_with_1_mol_per_L_of_etchant": {"ωB97M-V": 7.1, "PBE0-D3(BJ)": 7.4, "r²SCAN-D4": 8.2, "LC-ωPBE-D3(BJ)": 7.8, "ωB97M-V in C-PCM": 5.1}}], "net_reaction": {"about": "That bond's reaction with the neutral reagent, between separate molecules in the continuum with no explicit water, each at 1 mol/L but for water, which is pure. Against eight measured equilibria, ωB97M-V's net reactions are 28 kJ/mol (109%) too favourable for the four in which HF replaces a borate's OH, and 6 (47%) off on average for the rest. Against the NBS tables (Wagman et al., J. Phys. Chem. Ref. Data 11, Suppl. 2, 1982), ωB97M-V in SMD hydrates a lone HF 14 kJ/mol (43%) too weakly, and a water 4 kJ/mol (16%) too strongly, which by itself makes the side with HF too high.", "smiles": "F + O=P(O)(O)O[Si](O)(O)N[SiH3] >> N[SiH3] + O=P(O)(O)O[Si](O)(O)F", "free_energy_at_25_C_kJ_per_mol": {"ωB97M-V": -62.4, "PBE0-D3(BJ)": -58.3, "r²SCAN-D4": -68.1, "LC-ωPBE-D3(BJ)": -56.4, "CCSD(T)": -63.2, "ωB97M-V in C-PCM": -62.5}, "energy_without_thermal_terms_by_ωB97M-V_kJ_per_mol": -48.9}, "other_saddles_or_held_points": {"about": "These are the structures' own B3LYP-D4 energies, with no thermal terms, above the reactants' complex. None is on the paths above.", "list": [{"between": ["the reactants' complex", "intermediate 2"], "is_a_saddle": true, "energy_kJ_per_mol": 36.7, "changing_bonds_ang": ["Si–F 2.43"]}]}, "starts_in_the_search": 9875, "series": ["Si(OH)₂R–NHSiH₃, in which what changes is the group R on the centre", "Si(OPO(OH)₂)(OH)₂–NHSiH₃ with each etchant"], "structures_ang": {"the separate cluster": ["O -1.229 -2.379 0.938", "P -1.022 -1.959 -0.573", "O -1.813 -2.811 -1.470", "O 0.541 -1.938 -0.850", "O -1.355 -0.430 -0.660", "Si -0.827 0.918 0.184", "O -0.561 0.235 1.651", "O -2.023 2.013 0.113", "N 0.556 1.636 -0.457", "Si 2.231 1.179 -0.323", "H -0.925 -1.688 1.571", "H 0.982 -2.806 -0.837", "H -0.129 0.725 2.366", "H -2.939 1.748 0.288", "H 0.372 2.398 -1.115", "H 2.731 0.523 -1.558", "H 3.053 2.390 -0.082", "H 2.358 0.244 0.815"], "the reactants' complex": ["O -0.309 -1.429 -2.588", "P 0.287 -1.439 -1.218", "O 1.790 -1.659 -1.137", "O -0.478 -2.524 -0.355", "O 0.027 -0.051 -0.485", "Si -1.130 0.779 0.360", "O -2.628 0.368 -0.134", "O -1.088 0.371 1.937", "N -0.682 2.391 0.035", "Si 0.563 2.932 -1.044", "F 3.084 -0.547 0.505", "O -2.581 0.055 -2.818", "O 0.390 -2.886 2.086", "O 1.432 -0.399 2.626", "H 2.500 -1.043 -0.234", "H -0.135 -2.663 0.587", "H -2.742 0.326 -1.121", "H -0.187 0.195 2.304", "H -1.203 3.126 0.515", "H 1.916 2.499 -0.611", "H 0.357 2.428 -2.426", "H 0.519 4.414 -1.061", "H -1.746 -0.480 -2.829", "H -2.367 0.872 -3.294", "H 0.764 -2.023 2.389", "H -0.358 -3.060 2.678", "H 1.916 -0.192 3.440", "H 2.091 -0.361 1.894"], "saddle 1": ["O -0.830 -1.190 -2.625", "P -0.678 -1.304 -1.152", "O -1.901 -0.760 -0.335", "O -0.502 -2.783 -0.669", "O 0.592 -0.525 -0.663", "Si 1.413 -0.196 0.763", "O 2.950 -0.793 0.781", "O 1.742 1.404 0.363", "N 0.483 -0.050 2.185", "Si -0.197 -1.261 3.220", "F 1.000 -2.332 1.197", "O -2.292 1.766 -0.419", "O 0.029 2.683 -1.383", "O 0.177 1.138 -3.685", "H -2.081 0.251 -0.401", "H 0.109 -2.776 0.167", "H 2.973 -1.735 1.009", "H 2.325 1.902 0.952", "H 0.289 0.913 2.461", "H -0.848 -0.483 4.315", "H 0.796 -2.146 3.875", "H -1.267 -2.086 2.610", "H -1.449 2.158 -0.790", "H -2.992 2.020 -1.040", "H 0.117 2.175 -2.225", "H 0.681 2.272 -0.769", "H -0.426 1.447 -4.378", "H -0.212 0.288 -3.365"], "intermediate 1": ["O 1.683 2.410 -1.357", "P 0.485 1.539 -1.188", "O -0.747 2.443 -0.807", "O 0.108 0.793 -2.540", "O 0.632 0.443 -0.120", "Si 0.715 -1.392 0.055", "O -0.171 -1.496 -1.387", "O 2.371 -1.395 -0.052", "N -0.111 -1.178 1.580", "Si -0.118 0.282 2.526", "F 0.688 -3.096 0.219", "O 3.795 0.982 -0.353", "O -2.865 -1.133 0.713", "O -3.021 1.210 -0.654", "H -2.963 0.337 -0.180", "H -0.089 -0.172 -2.336", "H 4.470 0.878 -1.040", "H 2.822 -0.527 -0.156", "H -0.166 -2.031 2.137", "H -1.092 1.281 2.030", "H -0.549 -0.119 3.894", "H 1.209 0.936 2.652", "H 3.108 1.568 -0.755", "H -3.319 0.993 -1.551", "H -1.919 -1.215 0.993", "H -3.016 -1.890 0.127", "H -1.634 1.947 -0.735", "H -0.308 -2.397 -1.715"], "saddle 2": ["O 1.265 3.539 -1.922", "P 0.556 2.240 -1.710", "O -0.918 2.332 -1.357", "O 0.704 1.383 -3.077", "O 1.312 1.365 -0.638", "Si 1.293 -0.308 -0.106", "O 0.465 -0.775 -1.487", "O 2.955 -0.322 -0.029", "N 0.361 0.195 1.354", "Si 0.865 1.664 2.228", "F 1.223 -1.969 0.480", "O -2.883 -1.485 -0.562", "O -1.902 0.776 0.415", "O -1.135 -3.343 0.421", "H -1.598 1.395 -0.343", "H 0.541 0.436 -2.865", "H -2.260 -2.180 -0.226", "H 3.324 -1.155 0.298", "H 0.234 -0.587 2.003", "H 2.330 1.853 2.174", "H 0.169 2.839 1.666", "H 0.445 1.467 3.636", "H -2.811 -1.527 -1.528", "H -1.374 -3.628 1.316", "H -0.854 0.456 0.902", "H -2.297 -0.050 0.002", "H -0.267 -2.897 0.518", "H 0.256 -1.716 -1.563"], "intermediate 2": ["O -2.924 0.354 -0.923", "P -2.009 1.199 0.081", "O -1.557 0.318 1.229", "O -2.747 2.452 0.418", "O -0.724 1.580 -0.785", "Si 0.741 0.924 -1.269", "O 0.824 -0.712 -1.519", "O 2.066 1.932 -1.305", "N 1.202 0.681 0.672", "Si 1.671 2.152 1.589", "F 0.387 1.195 -2.901", "O -1.723 -1.916 -1.631", "O -1.297 -2.324 1.089", "O 1.367 -2.422 0.517", "H -1.452 -1.344 1.206", "H 0.342 0.287 1.096", "H 1.085 -1.317 -0.781", "H 2.219 2.360 -2.161", "H 1.927 -0.038 0.777", "H 3.116 2.379 1.407", "H 0.861 3.288 1.112", "H 1.378 1.896 3.019", "H -0.823 -1.552 -1.782", "H -2.517 -0.516 -1.219", "H -1.662 -2.284 -0.722", "H -1.785 -2.770 1.797", "H 0.427 -2.507 0.815", "H 1.607 -3.296 0.175"], "saddle 3": ["O -2.892 0.334 -1.078", "P -2.051 1.187 -0.022", "O -1.686 0.334 1.168", "O -2.780 2.464 0.225", "O -0.693 1.549 -0.812", "Si 0.628 0.941 -1.558", "O 0.799 -0.669 -1.564", "O 1.952 1.885 -1.405", "N 1.265 0.617 1.046", "Si 1.777 2.110 1.768", "F 0.233 1.171 -3.127", "O -1.747 -2.012 -1.599", "O -1.258 -2.282 1.113", "O 1.368 -2.371 0.402", "H -1.460 -1.307 1.198", "H 0.317 0.319 1.299", "H 1.080 -1.219 -0.780", "H 2.194 2.406 -2.186", "H 1.901 -0.173 1.159", "H 3.182 2.373 1.379", "H 0.897 3.205 1.298", "H 1.718 2.106 3.258", "H -0.852 -1.673 -1.804", "H -2.509 -0.572 -1.288", "H -1.659 -2.320 -0.669", "H -1.721 -2.728 1.838", "H 0.446 -2.450 0.756", "H 1.553 -3.226 -0.015"], "the products' complex": ["O -0.727 0.947 -0.755", "P -1.246 1.247 0.720", "O -2.506 0.480 1.001", "O -1.248 2.731 0.923", "O -0.083 0.651 1.673", "Si 1.076 -0.494 1.770", "O 0.526 -1.952 1.350", "O 2.414 -0.090 0.967", "N -1.048 -1.505 -1.701", "Si 0.424 -2.018 -2.507", "F 1.480 -0.532 3.329", "O -2.115 -2.167 1.297", "O 1.994 1.745 -0.880", "O 1.225 3.853 0.720", "H 1.843 2.566 -0.350", "H -1.293 -2.039 -0.862", "H -0.463 -2.110 1.375", "H 2.333 0.607 0.244", "H -1.875 -1.494 -2.305", "H 1.570 -1.693 -1.630", "H 0.450 -3.472 -2.815", "H 0.512 -1.251 -3.771", "H -2.518 -2.475 2.122", "H -0.887 -0.011 -1.116", "H -2.354 -1.203 1.222", "H 1.081 1.465 -1.099", "H 1.136 4.707 0.270", "H 0.298 3.508 0.807"]}, "run_times": ["search by a learned potential (OrbMol-v2) plus a model of solvation (28 atoms): 1,009 s on 32 vCPUs (AMD EPYC).", "convergence of saddles, with the descents to their ends, by B3LYP-D4 in C-PCM water, in PySCF, 4 runs (28 atoms): 681 to 889 s each on 16 vCPUs (AMD EPYC, Intel Xeon).", "relaxation of the lowest candidates by B3LYP-D4 in C-PCM water, in PySCF, 4 runs (28 atoms): 390 to 607 s each on 16 vCPUs (AMD EPYC).", "vibrations by B3LYP-D4 in C-PCM water, in PySCF, 7 runs (28 atoms): 606 to 839 s each on 32 vCPUs (AMD EPYC, Intel Xeon).", "search by a learned potential (OrbMol-v2) plus a model of solvation, 3 runs (10 to 18 atoms): 104 to 274 s each on 16 vCPUs (AMD EPYC, Intel Xeon).", "relaxation of the lowest candidates by B3LYP-D4 in C-PCM water, in PySCF (18 atoms): 240 s on 8 vCPUs (AMD EPYC).", "vibrations by B3LYP-D4 in C-PCM water, in PySCF, 2 runs (13 to 18 atoms): 157 to 286 s each on 16 vCPUs (AMD EPYC, Intel Xeon).", "relaxation of the lowest candidates by B3LYP-D4 in C-PCM water, in PySCF, 4 runs (2 to 13 atoms): 12 to 359 s each on 4 vCPUs (AMD EPYC, Intel Xeon).", "vibrations by B3LYP-D4 in C-PCM water, in PySCF, 3 runs (2 to 10 atoms): 7 to 75 s each on 4 vCPUs (AMD EPYC, Intel Xeon).", "search by a learned potential (OrbMol-v2) plus a model of solvation, 2 runs (2 to 7 atoms): 11 to 22 s each on 4 vCPUs (AMD EPYC).", "def2-TZVPD single points in PySCF, in four functionals in SMD water, and in ωB97M-V also in C-PCM and a vacuum, 7 runs (28 atoms): 531 to 850 s each on 8 vCPUs (AMD EPYC, Intel Xeon).", "def2-TZVPD single points in PySCF, in four functionals in SMD water, and in ωB97M-V also in C-PCM and a vacuum, 5 runs (2 to 18 atoms): 11 to 383 s each on 4 vCPUs (AMD EPYC, Intel Xeon)."]}